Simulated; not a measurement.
{"formula": "WMoO6", "space_group": "Amm2", "property": "point defect", "of": {"defect": "Sm on W's site"}, "method": {"name": "HSE06 supercell at one k-point, with the atoms held where r²SCAN left them after a search in PBEsol, and corrected for its size, with the 4f electrons of Sm held in the core, as many as Sm³⁺ has", "program": "VASP 6.6.1, with our DFT code for the band gap and the permittivities, and pydefect 0.10.1 for the correction", "known_error": "This sort of defect wasn't checked systematically, but donors' levels deeper than 0.1 eV were 0.3 eV from measured ones on average, and anion vacancies' 0.5 eV; any level at which the 4f shell of Sm gains or loses an electron is missing, and so is any charge that needs one."}, "notes": ["Charges from +1 to −3 were calculated, in a supercell of 64 atoms whose images lie 10.7 Å apart. There, at one mean-value k-point, away from Γ, VASP relaxed 14 defect structures with PBEsol, and then, with r²SCAN, the best at each charge that the defect held. A relaxation stops, often at its first step in the second functional, once it is predicted to gain under 4 meV more in the first or 8 meV in the second, and that gain is counted. One that runs out of steps may have up to 50 meV left. The size correction (after Kumagai and Oba) uses a static permittivity of 9 to 176 by axis.", "The 4f electrons of Sm are held in the core, so any band edge, level or trapping that they would bring is left out.", "Only the nearest neighbours are listed, so longer bonds may be left out.", "In such a compound of Mo and W, HSE06's gap may be too wide as well as too narrow, and the levels' depths err with it.", "The remaining notes are on the crystal's structure and ground state.", "The gap in r²SCAN is typically 20 to 30% too narrow, by our tests."], "caution": "Some of these results are doubtful; see the notes after them.", "structure": {"cell": {"a": 7.364, "b": 5.512, "c": 5.559}, "sites": [["W", "2a", 0, 0, 0], ["Mo", "2b", 0.5, 0, 0.1482], ["O", "4c", 0.2509, 0, 0.0693], ["O", "4d", 0, 0.2455, 0.7965], ["O", "4e", 0.5, 0.2443, 0.3425]], "relaxed_in": "r²SCAN", "starting_structure": "a calculated one from the Materials Project"}, "values": {"host_band_gap_eV": 2.73, "stable_charges": null, "transition_levels": [{"charges": "0/-3", "above_valence_band_eV": null, "below_conduction_band_eV": null}]}, "ground_state": {"method": "r²SCAN", "program": "our DFT code", "energy_above_hull_meV_per_atom": 7, "magnetic_order": "none"}, "notes_on_the_results": {"notes": ["VASP then ran HSE06 on five of the defect's structures and on the perfect cell, with the atoms held. Those are the states that were stable in r²SCAN or might become so, and the hybrid hasn't tested any other charge. The valence-band top is the perfect cell's highest level, moved by r²SCAN's step from its k-point to the true top, and the gap of 2.7 eV is HSE06's by our DFT code. These values leave out spin–orbit coupling, which narrows the ground state's gap by 0.07 eV.", "The study in r²SCAN has these doubts. The closed shell at a charge of −1 came out unstable beside a stable open one, from whose structure it wasn't started. So a lower form or spin of it may have been missed, and its energy and levels aren't settled. That charge may be the lowest in mid-gap, so the energy there isn't settled. The hybrid ran only on its structures, so a level beside a charge of −1 isn't settled here either.", "As the Fermi level rises through the gap, the defect's charge seems to go from 0 to −3. (0/−3) isn't settled, and came out 1.54 eV above the valence-band top and 1.19 eV below the conduction-band bottom. It takes more than one electron at once (negative U), and there the charge −1 lies 0.79 eV higher and −2 lies 0.60 eV higher. No positive state was found to be stable in the gap (though the crossing (+1/0) lies only 0.02 eV inside the valence band).", "Counting from the valence-band top, the study from r²SCAN's energies, in the same gap, has (+1/0) at 0.36 eV; (0/−3) at 1.46 eV. Not all of that study's levels are settled.", "At a charge of −3, it has 6 O at 2.22 to 2.32 Å, where W had 6 O at 1.76 to 2.16 Å. At a charge of 0, with one unpaired electron and 92% of the atoms' spin on two O, it has 6 O at 2.18 to 2.41 Å, where W had 6 O at 1.76 to 2.16 Å, and lies 0.4 Å off the site, and one O atom has moved 2.0 Å off its site.", "At a charge of +1, HSE06 leaves a force of 1.9 eV/Å, net of any in the perfect cell, on an atom of a localised state that misses being stable by 0.02 eV, so that state might gain up to some tenths of an eV by relaxing.", "Another form of this crystal is 4 meV per atom lower, so this one may be unstable to a distortion that this supercell can't hold."]}, "run_times": {"this_property": ["Our DFT code, r²SCAN single point (8 atoms, 72 k-points): 5 s on 4 vCPUs (AMD EPYC).", "Our DFT code, HSE06 single point with band energies (8 atoms, 72 k-points, bands at 2 k-points): 24 s on 16 vCPUs (AMD EPYC).", "Our DFT code, r²SCAN single point with band energies (8 atoms, 200 k-points, bands at 4 k-points): 11 s on 4 vCPUs (AMD EPYC).", "Our DFT code, r²SCAN DFPT Γ-point phonons, permittivity and Born charges with their ground state (8 atoms, 128 k-points, further k-points of its own for the field's response): 18 s on 16 vCPUs (AMD EPYC).", "Our DFT code, r²SCAN DFPT Γ-point phonons with their ground state (8 atoms, 512 k-points): 22 s on 16 vCPUs (AMD EPYC).", "pydefect, finite-size charge corrections, 26 runs: 2 to 11 s each on 4 vCPUs (AMD EPYC), summing to 1.9 min.", "Its runs, timed or not, include those on the perfect crystal, and the semilocal search for the defect's structures."]}}